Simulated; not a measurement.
{"series": "On ScF₃(100) at its fivefold site, AlCl(CH₃)₂ hands one Cl after another to one Sc atom", "what_changes": "the number that the atom has already", "about": "These values are gathered from the members' own records, and the series may have further members that aren't given here. A pair of members is compared in the methods that have both. The methods disagree on it if two put it in opposite orders, each by more than any stated margin, and it's otherwise too close to tell if one is within that margin. Signs are counted likewise. A percentage is null where the mean size is within the margin. Agreement between methods doesn't show that they're right.", "quantities": [{"quantity": "the adsorption energy, in eV", "methods_and_checks": ["A model of a step in thermal atomic layer etching. Materials and reagents are varied systematically, so this pair needn't be a known or workable etch. A star marks what is bound to the surface. Each gas is the one written molecule, though some would condense or form dimers, as those of Al and Ga do strongly. Plane-wave PAW DFT on slabs in the DFT code, with no zero-point terms. A learned potential proposed the structures, r²SCAN+rVV10 converged them, and any other method is a single point on those. This sort missed our check against the temperatures at which chlorosilanes begin to exchange Cl for F on fluoride powders, which tests only an order. Over 14 cases, the path's highest point over the free reagent in r²SCAN+rVV10 put 16 of 22 like pairs (73%) in the measured order, where the mark was 75% and chance gives 50%. No other reagent or sort of surface was tested. Si(CH₃)₄, which doesn't react, lay above SiCl₄ on 5 of the 5 fluorides that have both values, where the mark was 5 of 6. No single step's measured barrier was found. RPBE has no dispersion term, so can put a state that dispersion binds, as it does a large adsorbed molecule, far too high. The methods' agreement is therefore also counted without it. A search with twice the effort and another seed led DFT to a highest saddle or a product over 0.1 eV lower in 8 of 28 repeated cases (by up to 1.19 eV), and to another sort of outcome in 3. On bare oxides alone, it found a lower one in 4 of 7. "], "members": [{"member": "0", "note": "F* + AlCl(CH₃)₂ → Cl* + AlF(CH₃)₂. The gas is bound as an adduct, by its Al to the surface's F. Its own record lists a doubt.", "r²SCAN+rVV10": -2.35, "HSE06-D3(BJ)": -2.23, "rev-vdW-DF2": -1.92, "RPBE": -0.89, "ωB97M-V": -2.32}, {"member": "1", "note": "F* + AlCl(CH₃)₂ → Cl* + AlF(CH₃)₂. The gas is bound as an adduct, by its Al to the surface's F. Its own record lists a doubt.", "r²SCAN+rVV10": -2.24, "HSE06-D3(BJ)": -2.21, "rev-vdW-DF2": -1.91, "RPBE": -1.1, "ωB97M-V": -2.23}, {"member": "2", "note": "F* + AlCl(CH₃)₂ → Cl* + AlF(CH₃)₂. The gas is bound as an adduct, by its Al to the surface's F. The forms with several ligands are from one search alone. Its starting surface may be metastable. Its own record lists a doubt.", "r²SCAN+rVV10": -2.4, "HSE06-D3(BJ)": -2.28, "rev-vdW-DF2": -1.97, "RPBE": -0.96, "ωB97M-V": -2.37}], "agreement": {"margin": 0.03, "all methods but RPBE": {"on_each_member's_sign": {"agree": 3, "disagree": 0}, "on_each_pair's_order": {"agree": 2, "disagree": 0, "too_close_to_tell": 1}}, "all methods": {"on_each_member's_sign": {"agree": 3, "disagree": 0}, "on_each_pair's_order": {"agree": 1, "disagree": 2}}, "HSE06-D3(BJ) against r²SCAN+rVV10": {"on_each_member's_sign": {"agree": 3, "disagree": 0}, "on_each_pair's_order": {"agree": 2, "disagree": 0, "too_close_to_tell": 1}, "mean_difference": 0.09, "mean_absolute_difference_as_percent_of_the_mean_size": 3.9, "mean_absolute_difference_in_changes_between_members_as_percent_of_their_mean_size": 56.3}, "rev-vdW-DF2 against r²SCAN+rVV10": {"on_each_member's_sign": {"agree": 3, "disagree": 0}, "on_each_pair's_order": {"agree": 2, "disagree": 0, "too_close_to_tell": 1}, "mean_difference": 0.397, "mean_absolute_difference_as_percent_of_the_mean_size": 17.0, "mean_absolute_difference_in_changes_between_members_as_percent_of_their_mean_size": 62.5}, "ωB97M-V against r²SCAN+rVV10": {"on_each_member's_sign": {"agree": 3, "disagree": 0}, "on_each_pair's_order": {"agree": 3, "disagree": 0}, "mean_difference": 0.0233, "mean_absolute_difference_as_percent_of_the_mean_size": 1.0, "mean_absolute_difference_in_changes_between_members_as_percent_of_their_mean_size": 12.5}, "RPBE against r²SCAN+rVV10": {"on_each_member's_sign": {"agree": 3, "disagree": 0}, "on_each_pair's_order": {"agree": 1, "disagree": 2}, "mean_difference": 1.35, "mean_absolute_difference_as_percent_of_the_mean_size": 57.8, "mean_absolute_difference_in_changes_between_members_as_percent_of_their_mean_size": 200.0}}}, {"quantity": "the reaction energy, in eV", "methods_and_checks": ["A model of a step in thermal atomic layer etching. Materials and reagents are varied systematically, so this pair needn't be a known or workable etch. A star marks what is bound to the surface. Each gas is the one written molecule, though some would condense or form dimers, as those of Al and Ga do strongly. Plane-wave PAW DFT on slabs in the DFT code, with no zero-point terms. A learned potential proposed the structures, r²SCAN+rVV10 converged them, and any other method is a single point on those. This sort missed our check against the temperatures at which chlorosilanes begin to exchange Cl for F on fluoride powders, which tests only an order. Over 14 cases, the path's highest point over the free reagent in r²SCAN+rVV10 put 16 of 22 like pairs (73%) in the measured order, where the mark was 75% and chance gives 50%. No other reagent or sort of surface was tested. Si(CH₃)₄, which doesn't react, lay above SiCl₄ on 5 of the 5 fluorides that have both values, where the mark was 5 of 6. No single step's measured barrier was found. RPBE has no dispersion term, so can put a state that dispersion binds, as it does a large adsorbed molecule, far too high. The methods' agreement is therefore also counted without it. A search with twice the effort and another seed led DFT to a highest saddle or a product over 0.1 eV lower in 8 of 28 repeated cases (by up to 1.19 eV), and to another sort of outcome in 3. On bare oxides alone, it found a lower one in 4 of 7. "], "members": [{"member": "0", "note": "F* + AlCl(CH₃)₂ → Cl* + AlF(CH₃)₂. Its own record lists a doubt.", "r²SCAN+rVV10": -0.18, "HSE06-D3(BJ)": -0.1, "rev-vdW-DF2": -0.11, "RPBE": 0.12, "ωB97M-V": -0.23}, {"member": "1", "note": "F* + AlCl(CH₃)₂ → Cl* + AlF(CH₃)₂. The surface after is in the lowest form that was found with the ligand on that atom, and not the path's own. Its own record lists a doubt.", "r²SCAN+rVV10": -0.15, "rev-vdW-DF2": -0.01, "RPBE": 0.41, "HSE06-D3(BJ)": -0.05, "ωB97M-V": -0.15}, {"member": "2", "note": "F* + AlCl(CH₃)₂ → Cl* + AlF(CH₃)₂. The forms with several ligands are from one search alone. Its starting surface may be metastable. Other bonds changed too, so its value isn't this step's."}], "agreement": {"margin": 0.03, "all methods but RPBE": {"on_each_member's_sign": {"agree": 1, "disagree": 0, "too_close_to_tell": 1}, "on_each_pair's_order": {"agree": 0, "disagree": 0, "too_close_to_tell": 1}}, "all methods": {"on_each_member's_sign": {"agree": 0, "disagree": 2}, "on_each_pair's_order": {"agree": 0, "disagree": 0, "too_close_to_tell": 1}}, "HSE06-D3(BJ) against r²SCAN+rVV10": {"on_each_member's_sign": {"agree": 2, "disagree": 0}, "on_each_pair's_order": {"agree": 0, "disagree": 0, "too_close_to_tell": 1}, "mean_difference": 0.09, "mean_absolute_difference_as_percent_of_the_mean_size": 54.5, "mean_absolute_difference_in_changes_between_members_as_percent_of_their_mean_size": null}, "rev-vdW-DF2 against r²SCAN+rVV10": {"on_each_member's_sign": {"agree": 1, "disagree": 0, "too_close_to_tell": 1}, "on_each_pair's_order": {"agree": 0, "disagree": 0, "too_close_to_tell": 1}, "mean_difference": 0.105, "mean_absolute_difference_as_percent_of_the_mean_size": 63.6, "mean_absolute_difference_in_changes_between_members_as_percent_of_their_mean_size": null}, "ωB97M-V against r²SCAN+rVV10": {"on_each_member's_sign": {"agree": 2, "disagree": 0}, "on_each_pair's_order": {"agree": 0, "disagree": 0, "too_close_to_tell": 1}, "mean_difference": -0.025, "mean_absolute_difference_as_percent_of_the_mean_size": 15.2, "mean_absolute_difference_in_changes_between_members_as_percent_of_their_mean_size": null}, "RPBE against r²SCAN+rVV10": {"on_each_member's_sign": {"agree": 0, "disagree": 2}, "on_each_pair's_order": {"agree": 0, "disagree": 0, "too_close_to_tell": 1}, "mean_difference": 0.43, "mean_absolute_difference_as_percent_of_the_mean_size": 260.6, "mean_absolute_difference_in_changes_between_members_as_percent_of_their_mean_size": null}}}]}